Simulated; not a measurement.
{"formula": "Ba3Ti2VO9", "space_group": "C2/m", "property": "relaxed structure and formation energy", "method": {"name": "r²SCAN+U (U = 1.4 eV on Ti and 1 eV on V)", "program": "dft", "known_error": "On oxides and halides with a U in our tests, it missed measured formation enthalpies by 0.03 eV per atom and volumes by 1% on average. Its competing phases and elements may have used one too. Put on one zero, their energies agreed within 0.13 meV per atom in nine of ten, but about one magnetic run in fifty ended in another state."}, "notes": ["A learned potential took the relaxation's first steps, and DFT finished it. No distortion of lower symmetry was looked for, except any that an order of spins or orbitals brings, so the crystal may be unstable against one.", "The hull is built from a list of measured and predicted phases of these elements, in the same method. Most of those were relaxed by a learned potential and then loosely by DFT, which in a few left the potential's cell as it was.", "The energies of the metals with a U, and of O₂, F₂ and Cl₂, each have a shift that is fitted to measured formation enthalpies.", "A label such as Ba1 counts that element's sites, in the structure's order.", "The formation energy is relative to bcc Ba, Ti's fitted energy, V's fitted energy and O₂'s fitted energy.", "Our list of phases has no other structure of this formula, so none was compared.", "Its gap is called direct or indirect in the zone of the magnetic cell, which is twice as large as the crystal's primitive cell and folds its bands.", "In our tests on six oxides and oxyhalides of Ti or V with one d electron, the gap in r²SCAN with a U was 0.1 to 0.7 eV too narrow in three, but about 0.8 too wide in the three whose measured gaps are only 0.1 to 0.2 eV.", "r²SCAN+U can choose the wrong magnetic order, or give one to a crystal that really has none.", "A U can give moments to a compound with one d electron that really has none, as it does the metal SrVO₃, and VO₂, whose ions really pair.", "With a U, an order of the d orbitals can distort a crystal far more than it really does."], "caution": "Some of these results are doubtful; see the notes after them.", "structure": {"cell": {"a": 9.744, "b": 5.663, "c": 6.913, "beta": 90.57}, "sites": [["Ba", "2a", 0, 0, 0], ["Ba", "4i", 0.3329, 0, 0.3345], ["Ti", "4i", 0.3378, 0, 0.8335], ["V", "2c", 0, 0, 0.5], ["O", "2b", 0, 0.5, 0], ["O", "4e", 0.25, 0.25, 0], ["O", "4i", 0.1544, 0, 0.6586], ["O", "8j", 0.0875, 0.2549, 0.3312]], "relaxed_in": "r²SCAN+U (U = 1.4 eV on Ti and 1 eV on V)", "before_relaxation": {"source": "a calculated one from the Alexandria database", "space_group": "P-3m1", "cell": {"a": 5.685, "c": 6.984}, "sites": [["Ba", "1a", 0, 0, 0], ["Ba", "2d", "1/3", "2/3", 0.3338], ["Ti", "2d", "1/3", "2/3", 0.8329], ["V", "1b", 0, 0, 0.5], ["O", "3e", 0.5, 0, 0], ["O", "6i", 0.1659, 0.8341, 0.6658]]}}, "values": {"formation_energy_eV_per_atom": -3.23, "energy_above_hull_meV_per_atom": 29, "band_gap_eV": 1.02, "gap_is_direct": true, "least_direct_gap_eV": 1.02, "density_g_per_cm3": 6.12, "volume_Å3_per_atom": 12.71, "magnetic_order": "antiferromagnetic", "kind_of_order_is_decided_in_this_method": true, "net_moment_μB_per_formula_unit": 0.0, "dimensions_of_bonding": 3, "is_polar": false, "nearest_neighbours_Å": {"V–O": 1.85, "Ti–O": 1.94, "Ba–O": 2.79}, "neighbours": {"Ba1 and Ba2": "12 O at 2.79 to 2.85 Å [BaO₁₂ cuboctahedron]", "Ti": "6 O at 1.94 to 2.15 Å [TiO₆ octahedron, uneven bonds]", "V": "6 O (2 at 1.85 and 4 at 2.05 Å) [VO₆ octahedron, uneven bonds]", "O1 and O2": "2 Ti at 1.95 to 2.02 Å (180° apart) and 4 Ba at 2.82 to 2.84 Å", "O3 and O4": "1 V at 1.85 to 2.05 Å, 1 Ti at 1.94 to 2.15 Å (V–O–Ti 177 to 178°) and 4 Ba at 2.79 to 2.85 Å"}, "shortest_distances_of_other_pairs_Å": {"Ba–Ti": 3.42, "Ba–V": 3.45, "Ti–Ti": 3.89, "Ba–Ba": 3.96, "Ti–V": 3.99}, "lowest_mixture_of_other_formulas": [{"formula": "BaTiO3", "space_group": "R3m", "share_of_atoms": 0.667, "formation_energy_eV_per_atom": -3.412, "structure_is_from": "the Materials Project"}, {"formula": "Ba3V2O8", "space_group": "R-3m", "share_of_atoms": 0.281, "formation_energy_eV_per_atom": -3.077, "structure_is_from": "the Materials Project"}, {"formula": "BaV10O15", "space_group": "Cmce", "share_of_atoms": 0.047, "formation_energy_eV_per_atom": -2.559, "structure_is_from": "the Materials Project"}, {"formula": "V", "share_of_atoms": 0.005}], "energy_above_that_mixture_meV_per_atom": 29}, "notes_on_the_results": {"notes": ["The crystal's relaxation began in space group P-3m1 with 15 atoms in the primitive cell, and didn't keep that symmetry.", "Through its 12 O, Ba1 shares faces with 6 Ba, 6 Ti and 2 V, and corners with 12 Ba. Through its 12 O, Ba2 shares faces with 6 Ba, 5 Ti and 3 V, and corners with 12 Ba. Through its 6 O, Ti shares faces with 8 Ba, and corners with 3 Ti (Ti–O–Ti 180°) and 3 V. Through its 6 O, V shares faces with 8 Ba, and corners with 6 Ti.", "The lowest calculated mixture of competing phases rests on the fitted energy of V, with which that metal's compounds are usually off by 0.1 eV for each of its atoms, and seldom by over 0.3. Alloys and other metal-rich compounds of V are left out in r²SCAN+U, and one of them might lower the mixture.", "Occupations of the d shells' natural orbitals, out of 1 for each spin, with U = 1.4 eV on Ti and 1 eV on V: Ti, 0.29, 0.27, 0.20, 0.18 × 2 in both spins; V, majority 0.98, 0.36, 0.27, 0.25 × 2 and minority 0.31, 0.26, 0.20 × 2, 0.12.", "The electrons with a U may settle in several states, and this is the lowest that a search found in this cell. The orbitals with a U have less symmetry than the starting structure, and the atoms were free to follow."]}, "run_times": {"relaxation_and_ground_state": ["The learned potential PET-OMat, first guess at the structure, which DFT may not use (15 atoms): 9 s on 4 vCPUs (Intel Xeon).", "r²SCAN+U single point (15 atoms, 4×4×4 k-mesh, spin-polarised): 26 s on 4 vCPUs (AMD EPYC).", "r²SCAN+U search for the lowest filling of the orbitals, 3 runs (spin-polarised, light settings): from 33 s (30 atoms, 8 k-points) to 3.4 min (15 atoms, 18 k-points) on 4 vCPUs (AMD EPYC), summing to 5.4 min.", "r²SCAN+U single point, 8 runs (15 atoms): from 12 s (96 k-points, light settings) to 45 s (4×4×4 k-mesh, spin-polarised) on 4 vCPUs, summing to 3.6 min.", "r²SCAN+U single point, 11 runs (spin-polarised): from 11 s (15 atoms, 144 k-points, light settings) to 27 s (30 atoms, 72 k-points, light settings) on 16 vCPUs (AMD EPYC), summing to 3.0 min.", "r²SCAN+U relaxation, 6 runs (spin-polarised): from 24 s (15 atoms, 192 k-points, 2 steps) to 1.7 min (30 atoms, 120 k-points, 5 steps) on 16 vCPUs (AMD EPYC), summing to 4.0 min.", "r²SCAN+U single point with band energies, 2 runs (30 atoms, 120 k-points, spin-polarised): 51 s (bands at 14 k-points) and 83 s (bands at 113 k-points) on 16 vCPUs (AMD EPYC).", "Together these used 3.1 vCPU-hours."]}}